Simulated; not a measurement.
{"formula": "CsMo(SO4)2", "space_group": "P-3", "property": "band gap", "method": {"name": "HSE06, without phonons or spin–orbit coupling", "program": "dft", "known_error": "In our one test on a magnet of a 4d or 5d metal HSE06's gap was about 2 eV wider than the measured one, and in 44 magnetic insulators of 3d metals it missed by 0.7 eV on average."}, "notes": ["The least direct gap is taken within one spin.", "HSE06's band edges were sought on its k-mesh, at points where the ground state's bands lie at or near their edges, and where its own levels pointed to a narrower gap. So a place that symmetry doesn't fix is usually taken from those bands, and is only rough.", "Excitations within a partly filled d shell can absorb light far below this gap.", "An atomic sphere holds only a third to three quarters of a 4d or 5d ion's spin.", "Coordinates of k are in the reciprocal axes of the conventional cell.", "The remaining notes are on the crystal's structure and ground state.", "The gap in r²SCAN+U may be too narrow, but a U on Mo or W can also open a gap in a crystal that is really a metal.", "r²SCAN+U can choose the wrong magnetic order, or give one to a crystal that really has none."], "caution": "Some of these results are doubtful; see the notes after them.", "values": {"band_gap_eV": 3.95, "gap_type": "between opposite spins", "valence_top_at": "L", "conduction_bottom_at": "M", "least_direct_gap_eV": 4.75, "least_direct_gap_at": "near k = (0.24, 0.3, 0.48)", "sizes_of_the_largest_moments_within_atomic_spheres_μB": {"Mo": 1.79}}, "structure": {"cell": {"a": 4.967, "c": 8.938}, "sites": [["Cs", "1a", 0, 0, 0], ["Mo", "1b", 0, 0, 0.5], ["S", "2d", "1/3", "2/3", 0.3014], ["O", "2d", "1/3", "2/3", 0.139], ["O", "6g", 0.0683, 0.3701, 0.3576]], "relaxed_in": "r²SCAN+U (U = 2.7 eV on Mo)", "starting_structure": "a calculated one from the Alexandria database"}, "ground_state": {"method": "r²SCAN+U", "program": "dft", "energy_above_hull_meV_per_atom": 0, "band_gap_eV": 4.32, "magnetic_order": "ferromagnetic", "kind_of_order_is_decided_in_this_method": false}, "notes_on_the_results": {"notes": ["The valence top is in the majority spin, and the conduction bottom in the other.", "HSE06 can hold up moments and open a false gap in a compound of a 4d or 5d metal that is really a metal, as many ruthenates and molybdates are.", "The remaining notes are on the crystal's structure and ground state.", "The magnetic order is undecided, since the lowest states are too close to rank with confidence."]}, "run_times": {"this_property": ["HSE06 single point with band energies (12 atoms, 36 k-points, bands at 3 k-points, spin-polarised): 21 s on 16 vCPUs (AMD EPYC).", "PBEsol+U single point (12 atoms, 18 k-points, spin-polarised): 6 s on 4 vCPUs (Intel Xeon 6975P-C).", "HSE06 single point (12 atoms, 36 k-points, spin-polarised): 17 s on 16 vCPUs (Intel Xeon 6975P-C).", "Together these used 11 vCPU-minutes."]}}